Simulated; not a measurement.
{"formula": "C2H4F2O6Pb2S2", "space_group": "C2/c", "property": "band gap under pressure", "method": {"name": "r²SCAN+rVV10, from cells of slightly less and more volume with the shape and atoms relaxed, at 0 K", "program": "dft", "known_error": "In our tests of r²SCAN on nine mostly stiff crystals without moments, the gap's dE/d ln V was on average 1.0 eV from the measured one and its dE/dP 7 meV per GPa, though a soft crystal's error per GPa can be many times that."}, "notes": ["The slopes leave out spin–orbit coupling, which can change them.", "The remaining notes are on the crystal's structure and ground state.", "The gap in r²SCAN+rVV10 is typically 20 to 30% too narrow, by our tests.", "With spin–orbit coupling a gap in r²SCAN+rVV10 is usually too narrow, so it needn't be nearer the real one than the gap without."], "caution": "Some of these results are doubtful; see the notes after them.", "values": {"gap_slope_with_pressure_meV_per_GPa": null, "gap_slope_with_log_volume_eV": null, "least_direct_gap_slope_with_log_volume_eV": null, "hydrostatic_bulk_modulus_GPa": 45.4}, "structure": {"cell": {"a": 21.542, "b": 4.591, "c": 8.784, "beta": 100.11}, "sites": [["Pb", "8f", 0.1942, 0.0184, 0.352], ["H", "8f", 0.025, 0.2532, 0.6153], ["H", "8f", 0.0288, 0.2532, 0.4139], ["C", "8f", 0.0269, 0.3902, 0.5146], ["O", "8f", 0.0969, 0.2431, 0.1904], ["O", "8f", 0.1024, 0.2481, 0.9156], ["O", "8f", 0.1506, 0.3573, 0.5823], ["S", "8f", 0.1, 0.424, 0.0543], ["F", "8f", 0.2478, 0.4606, 0.8751]], "relaxed_in": "r²SCAN+rVV10", "starting_structure": "a measured one from the Crystallography Open Database"}, "ground_state": {"method": "r²SCAN+rVV10", "program": "dft", "energy_above_hull_meV_per_atom": 96, "band_gap_eV": 4.93, "band_gap_with_spin_orbit_eV": 4.35, "magnetic_order": "none"}, "notes_on_the_results": {"notes": ["With 2% less and more volume (steps of 0.02 in ln V), and the shape and atoms relaxed, the pressure changes by +0.96 and −0.86 GPa, which is a bulk modulus of 45.4 GPa. Each 1% of volume changes a by −0.10%, b by 0.57% and c by 0.56%, and the angles too.", "The r²SCAN+rVV10 gap changes by +27 meV when squeezed and by −37 meV when stretched. Those make no single slope. The squeezed side alone gives a dE/d ln V of −1.33 eV and the stretched side −1.86, and neither counts as a result.", "The least direct gap changes by +23 meV when squeezed and by −37 meV when stretched. Those make no single slope. The squeezed side alone gives a dE/d ln V of −1.16 eV and the stretched side −1.84, and neither counts as a result."]}, "run_times": {"this_property": ["r²SCAN+rVV10 relaxation in a fixed cell, 7 runs (36 atoms, 120 k-points): from 17 s (1 step) to 57 s (7 steps) on 16 vCPUs (AMD EPYC), summing to 4.6 min.", "r²SCAN+rVV10 single point with band energies, 3 runs (36 atoms, bands at 37 k-points): from 11 s to 13 s (both of those: 25 k-points) on 16 vCPUs (AMD EPYC), summing to 37 s.", "Together these used 84 vCPU-minutes."]}}